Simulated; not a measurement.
{"title": "A matched pair for the selective deposition of HfO₂: Hf(OtBu)₄, with SiMe₂(NMe₂)₂ as the inhibitor, on Ru(0001) and on HfO₂", "precursor": "Hf(OtBu)₄ [tetrakis(tert-butoxo)hafnium]", "inhibitor": "SiMe₂(NMe₂)₂ [bis(dimethylamino)dimethylsilane]", "co-reactant": "H₂O [water]", "series": ["Selective deposition: each precursor, after SiMe₂(NMe₂)₂ [bis(dimethylamino)dimethylsilane], on two surfaces. The first is bare Ru(0001), and the second is amorphous HfO₂ with 6.7 OH per nm²", "Selective deposition: Hf(OtBu)₄ [tetrakis(tert-butoxo)hafnium], after each inhibitor, on two surfaces. The first is bare Ru(0001), and the second is amorphous HfO₂ with 6.7 OH per nm²"], "method": "Plane-wave PAW DFT, on periodic slabs. Learned potentials quenched any glass and proposed the poses and paths, and r²SCAN+rVV10 refined the lowest, so it gives the structures, bond lengths and charges. The other functionals' energies are single points on those structures, with hybrids only where the slab has a gap. A lower pose or path may exist, and only a few sorts of first reaction were searched. On a layer those were up to three sorts at what is left of the surface, and one attack on the inhibitor.", "known_errors": "Such calculations failed our test of whether they predict a measured selectivity. A kinetic rule, which we fixed beforehand, turned their energies into a call of growth on one surface, on the other, or with no selectivity. It was right for 22 of 50 published cases (44%), where always saying “no selectivity” is right for 25. Of the 25 selective cases it got 6 and had 3 backwards, and it called 9 of the other 25 selective. Where all the functionals agreed it was right for 19 of 38. On 24 further cases it got 11, as does that same guess. This tests the slabs, the energies and that rule together, and says nothing of any one energy's accuracy. The simpler comparisons of rates that are given here weren't tested themselves, and neither they nor the methods' agreement should be read as a forecast of whether or where a film grows. Each surface is one small, ideal patch, which is taken to stay as it is. A rate is that of the most reactive site that was found, however scarce, so a face with few such sites can seem as reactive as one with many. Steps, grain boundaries, dirt, later reactions, the precursor's decomposition in the gas and the growth of nuclei are left out, so a ratio of first steps' rates isn't a film's selectivity. This method's transition states missed our check against measurements: r²SCAN+rVV10 put 18 of 19, mostly of small molecules on silicon and metals, lower against the gas than experiments do, and was off by 0.38 eV on average (76% of their mean size, or 3.7 decades in a rate at 250 °C), and rev-vdW-DF2 by 0.30 eV (59%). A second check judged r²SCAN+rVV10's mean errors by pass marks that we fixed beforehand. Its measurements are mostly of small molecules, and its desorptions mostly of weakly bound ones, near 200 K. The 55 free-energy barriers to desorption from metals were 22% off, mostly too high, which passes, but is no better than guessing one value for all (rev-vdW-DF2 was 30% off, mostly too low, and misses). Without Au and Ag r²SCAN+rVV10's error is 32%, which would miss. The 31 on bare oxides and graphite were 18% off, which passes (rev-vdW-DF2 was 29% off, and misses). The 20 prefactors of desorption were 1.5 decades off, mostly too high, which only just passes, but is no better than guessing one value for all. The 16 free-energy barriers to a first reaction on metals were 26% off, mostly too low, which misses (rev-vdW-DF2 was 26% off, mostly too low, and misses). The 14 free-energy barriers to a layer's decomposition on metals were 51% off, mostly too high, which misses, and is no better than guessing one value for all (rev-vdW-DF2 was 50% off, and misses). The worst was four times too high, in a perfect layer that left its fragments no free site, and 3 more layers gave no value. The 10 chances that a precursor reacts at a collision were 4.2 decades off, too high in 8, which misses, and is no better than guessing one value for all (rev-vdW-DF2 was 4.0 decades off, too high in 8, and misses). About half of those references are our estimates from the dose that saturates a face, whereas the calculation is for its best site. The 12 chances that H₂ or CH₄ reacts at a collision with a metal were 1.6 decades off, too high in 12, which passes (rev-vdW-DF2 was 1.0 decades off, too high in 10, and passes). The 43 full layers' densities were 27% off, which misses. On metals the outcome was right for 42 of 43 molecules that react on heating, and 18 of 27 that leave whole, which misses. Another 5 of its slowest cases hadn't ended. No rate was checked for a precursor of Mo, Ru or Hf, on a native oxide, or for any precursor on a layer.", "definitions": "Energies are electronic ones, in eV, with no zero-point term. A binding energy, a top and a reaction energy count from the surface and the molecule apart, and are negative where they lie lower. A reaction's top is its highest saddle, or what stands in for one, and its products may lie higher still. Its barrier is that top above the whole molecule's bound state, as it's given. No barrier was searched between that state and the gas or a path's start, so the desorption barrier is taken as the binding's size. A reaction's values are those of the site where its path was followed, and its product may lie lower at another. A table of the fastest reaction's rates takes each method's own fastest at each temperature. But on a layer each reaction's way in from the gas was followed too, and gives the top where it's the harder step. A layer's loss counts from the intact layer, with any co-reactant apart. It's that of one of the better-held molecules, so a weaker one may go sooner, and the last ones later. A method that has no value for it is given r²SCAN+rVV10's in the fates. Those and the uptakes are a freshly dosed layer's, before any co-reactant. A star marks what is bound to the surface, and ·H a molecule or ligand that has taken up a hydrogen.", "rates": {"about": "Rates are by transition-state theory, from each named method's energies on r²SCAN+rVV10's structures, with a value for each temperature. The spread is the range of the methods' logarithms. rev-vdW-DF2 and optB88-vdW are close kin, so their agreement shows little. Gases are ideal, with their translation, rigid rotation, symmetry number and spin. Calculated vibrations are r²SCAN+rVV10's harmonic ones, of the whole molecule and of the surface's light atoms that it engages. A small imaginary one counts as real, and any under 50 cm⁻¹ is raised to that. Estimated vibrations come from a rule of ours, which turns a gas's rigid motions into soft vibrations and is fitted to calculated ones, so their prefactors are only typical ones. On 919 calculated states, most of them outside that fit, it misses the free energy's thermal part by 12% on average (about 13-fold in a rate at 280 °C), and by far more with bulky ligands, so it's shifted to match a like calculated state where there is one. For a bulky precursor that is bonded or reacting on an insulator's layer, that shift instead comes from fits of ours to how tightly its structure is held, made on about 4,000 calculated states. With each face left out in turn, they miss those states' thermal part by 5% on average (about threefold in a rate at 250 °C). They're less sure in the most crowded states, and at a top that is no saddle. On a conductor's layer the same fits are used, and are less sure, since they were made on insulators. They're corrected there by half of their mean miss on the clean face, for that precursor or else for others. Every site is taken to cover 0.2 nm², to match the calculated one, to ignore its neighbours and to trap each molecule that strikes it while it's empty. Desorption follows from that by detailed balance. “At once” marks a constant over kT/h, about 10¹³ s⁻¹, where this theory fails and no spread is given. A reaction's rate is how fast an unreacted site is converted for good, if that were its only reaction. A product can fall back until its by-product leaves, or until a further step uses it up, which is assumed to take a second. Only the time that a site spends unreacted is counted, so a rate can exceed that step's. A layer's group that leaves as a molecule counts as lost only once it's in the gas. An H atom that splits off an arriving molecule on a metal is assumed not to return. The rate includes the wait for a molecule, so it can't exceed the collisions, and methods that all reach that limit may still differ on the barrier. Tunnelling, other conformers and a weakly bound molecule's free gliding are left out, so the spread isn't the whole error. These are single steps on an ideal face, and not rates of growth.", "celsius": [150, 250, 350], "pressures_Pa": {"precursor": 10, "inhibitor": 100, "co-reactant": 100}}, "surfaces": {"Ru(0001)": {"is": "bare Ru(0001)", "work_function_eV": {"r²SCAN+rVV10": 5.14}}, "HfO₂": {"is": "amorphous HfO₂ with 6.7 OH per nm²", "note": "This is one patch of 1.2 nm² of one glass, whose sites differ from each other and from other patches'.", "slab's_band_edges_from_the_vacuum_eV": {"r²SCAN+rVV10": {"highest_filled": -5.68, "lowest_empty": -1.39}, "HSE06-D3(BJ)": {"highest_filled": -6.37, "lowest_empty": -1.07}}}}, "precursor_on_the_clean_surfaces": {"Ru(0001)": {"whole_molecule": {"held_by": "4 bonds between its Hf and the face's Ru and 2 bonds between its O and the face's Ru", "shortest_distances_Å": {"its Hf to the face's Ru": 2.95, "its O to the face's Ru": 2.15}, "its_most_stretched_bond": "Hf–O, by 13%", "bader_charge_of_the_bound_molecule_e": -0.07, "binding_energy_eV": {"r²SCAN+rVV10": -2.9, "rev-vdW-DF2": -2.1, "optB88-vdW": -2.38, "spread": "0.80 eV (28%)"}, "vibrations": "calculated", "desorption": {"log10_prefactor_per_second_at_250_C": 22.7, "log10_rate_constant_per_second": {"r²SCAN+rVV10": [-12.5, -5.8, -1.2], "rev-vdW-DF2": [-3.0, 2.0, 5.3], "optB88-vdW": [-6.2, -0.7, 3.0], "spread": [9.5, 7.8, 6.5]}}}, "fastest_reaction_by_r²SCAN+rVV10_at_250_C": {"equation": "Hf(OtBu)₄ → C₁₆H₃₅HfO₄* + H*, by C–H scission", "sort": "scission of one of its C–H bonds", "lengths_at_its_top_Å": {"C–H, parting": 1.55}, "bader_charge_of_the_gas's_atoms_at_its_end_e": -0.62, "barrier_eV": {"r²SCAN+rVV10": 0.58, "rev-vdW-DF2": 0.55, "optB88-vdW": 0.66, "spread": "0.11 eV (19%)"}, "top_eV": {"r²SCAN+rVV10": -2.32, "rev-vdW-DF2": -1.55, "optB88-vdW": -1.72, "spread": "0.77 eV (33%)"}, "reaction_energy_eV": {"r²SCAN+rVV10": -3.14, "rev-vdW-DF2": -2.28, "optB88-vdW": -2.42, "spread": "0.86 eV (27%)"}, "vibrations": "calculated and estimated", "log10_prefactor_per_second_at_250_C": 13.2}, "log10_rate_of_the_fastest_reaction_per_site_per_second": {"r²SCAN+rVV10": [4.1, 4.0, 4.0], "rev-vdW-DF2": [4.1, 4.0, 4.0], "optB88-vdW": [4.1, 4.0, 4.0], "spread": [0.0, 0.0, 0.0]}, "other_reactions": [{"equation": "Hf(OtBu)₄ → Hf(OtBu)₃* + OtBu*", "doubts": ["Some of these results are doubtful; see the notes after them."], "r²SCAN+rVV10": {"reaction_energy_eV": -3.35}, "notes_on_the_results": {"doubts": ["Another proposed path, which might be lower, came to nothing in DFT.", "Its saddle is very loose, or another motion's.", "On its path the molecule comes near its periodic image, so the values include that contact.", "Its reaction energy is that of a lower form of the product, to which no way was calculated."]}}]}, "HfO₂": {"cell": "2.39 nm², 210 atoms before the gas, 1×1 k-points and 540 eV", "whole_molecule": {"held_by": "2 bonds between its Hf and the face's O, 1 bond between its O and the face's Hf and 3 hydrogen bonds between its O and the face's H", "shortest_distances_Å": {"its Hf to the face's O": 2.16, "its O to the face's Hf": 2.27, "its O to the face's H": 1.61}, "its_most_stretched_bond": "Hf–O, by 17%", "bader_charge_of_the_bound_molecule_e": 0.02, "binding_energy_eV": {"r²SCAN+rVV10": -2.5, "rev-vdW-DF2": -1.85, "optB88-vdW": -2.44, "HSE06-D3(BJ)": -2.52, "ωB97M-V": -2.71, "spread": "0.86 eV (34%)"}, "vibrations": "calculated", "desorption": {"log10_prefactor_per_second_at_250_C": 25.4, "log10_rate_constant_per_second": {"r²SCAN+rVV10": [-3.1, 2.4, 6.1], "rev-vdW-DF2": [4.8, 8.7, 11.4], "optB88-vdW": [-2.4, 3.0, 6.5], "HSE06-D3(BJ)": [-3.2, 2.3, 6.0], "ωB97M-V": [-5.5, 0.4, 4.4], "spread": [10.3, 8.3, 7.0]}}}, "fastest_reaction_by_r²SCAN+rVV10_at_250_C": {"equation": "O–H* + Hf(OtBu)₄ → O–Hf(OtBu)₃* + tBuOH", "sort": "exchange of its OtBu with the face's O–H", "lengths_at_its_top_Å": {"O–H, parting": 1.21, "H–O, forming": 1.22, "Hf–O, forming": 2.18}, "barrier_eV": {"r²SCAN+rVV10": 0.43, "rev-vdW-DF2": 0.34, "optB88-vdW": 0.39, "HSE06-D3(BJ)": 0.38, "ωB97M-V": 0.58, "spread": "0.24 eV (56%)"}, "top_eV": {"r²SCAN+rVV10": -2.08, "rev-vdW-DF2": -1.5, "optB88-vdW": -2.05, "HSE06-D3(BJ)": -2.13, "ωB97M-V": -2.12, "spread": "0.63 eV (30%)"}, "reaction_energy_with_the_by_product_in_the_gas_eV": {"r²SCAN+rVV10": -1.41, "rev-vdW-DF2": -1.07, "optB88-vdW": -1.36, "HSE06-D3(BJ)": -1.52, "ωB97M-V": -1.38, "spread": "0.45 eV (32%)"}, "desorption_barrier_of_the_by_product_eV": {"r²SCAN+rVV10": 0.82, "rev-vdW-DF2": 0.6, "optB88-vdW": 0.87, "HSE06-D3(BJ)": 0.81, "ωB97M-V": 0.93, "spread": "0.33 eV (40%)"}, "vibrations": "calculated", "log10_prefactor_per_second_at_250_C": 13.3, "notes_on_the_results": {"doubts": ["A neighbouring proton served, and at the path's end its group hasn't got the reacting group's own in return."]}}, "log10_rate_of_the_fastest_reaction_per_site_per_second": {"r²SCAN+rVV10": [4.1, 4.0, 4.0], "rev-vdW-DF2": [4.1, 4.0, 3.7], "optB88-vdW": [4.1, 4.0, 4.0], "HSE06-D3(BJ)": [4.1, 4.0, 4.0], "ωB97M-V": [4.1, 4.0, 4.0], "spread": [0.0, 0.0, 0.3]}, "other_reactions": [{"equation": "Hf(OtBu)₄ → Hf(OtBu)₃* + OtBu*", "doubts": ["Its top is the highest structure on the lowest way through all that DFT's search calculated, and may be no true saddle.", "Some of these results are doubtful; see the notes after them."], "r²SCAN+rVV10": {"reaction_energy_eV": -1.97}, "notes_on_the_results": {"doubts": ["At 250 °C its product mostly falls back.", "Its reaction energy is that of a lower form of the product, to which no way was calculated."]}}]}}, "inhibitor_on_the_clean_surfaces": {"Ru(0001)": {"cell": "1.01 nm², 64 atoms before the gas, 3×3 k-points and 510 eV", "whole_molecule": {"held_by": "2 bonds between its N and the face's Ru", "shortest_distances_Å": {"its N to the face's Ru": 2.3}, "its_most_stretched_bond": "Si–N, by 4%", "bader_charge_of_the_bound_molecule_e": 0.05, "binding_energy_eV": {"r²SCAN+rVV10": -2.08, "rev-vdW-DF2": -1.63, "optB88-vdW": -1.66, "spread": "0.45 eV (22%)"}, "vibrations": "calculated", "desorption": {"log10_prefactor_per_second_at_250_C": 20.5, "log10_rate_constant_per_second": {"r²SCAN+rVV10": [-3.6, 1.0, 4.1], "rev-vdW-DF2": [1.7, 5.3, 7.8], "optB88-vdW": [1.4, 5.0, 7.5], "spread": [5.3, 4.3, 3.7]}}}, "fastest_reaction_by_r²SCAN+rVV10_at_250_C": {"equation": "SiMe₂(NMe₂)₂ → C₆H₁₇N₂Si* + H*, by C–H scission", "doubts": ["Some of these results are doubtful; see the notes after them."], "sort": "scission of one of its C–H bonds", "lengths_at_its_top_Å": {"C–H, parting": 1.42}, "bader_charge_of_the_gas's_atoms_at_its_end_e": -0.55, "barrier_eV": {"r²SCAN+rVV10": 0.23, "rev-vdW-DF2": 0.26, "optB88-vdW": 0.39, "spread": "0.16 eV (70%)"}, "top_eV": {"r²SCAN+rVV10": -1.84, "rev-vdW-DF2": -1.37, "optB88-vdW": -1.27, "spread": "0.57 eV (31%)"}, "reaction_energy_eV": {"r²SCAN+rVV10": -2.75, "rev-vdW-DF2": -2.23, "optB88-vdW": -2.15, "spread": "0.60 eV (22%)"}, "vibrations": "calculated", "log10_prefactor_per_second_at_250_C": 12.3, "notes_on_the_results": {"doubts": ["Its reaction energy is that of a lower form of the product, to which no way was calculated."]}}, "log10_rate_of_the_fastest_reaction_per_site_per_second": {"r²SCAN+rVV10": [5.3, 5.3, 5.2], "rev-vdW-DF2": [5.3, 5.3, 5.2], "optB88-vdW": [5.3, 5.3, 5.2], "spread": [0.0, 0.0, 0.0]}, "other_reactions": [{"equation": "SiMe₂(NMe₂)₂ → SiMe₂(NMe₂)* + NMe₂*", "r²SCAN+rVV10": {"reaction_energy_eV": -2.41}, "notes_on_the_results": {"doubts": ["At 250 °C its product mostly falls back."]}}]}, "HfO₂": {"cell": "1.19 nm², 105 atoms before the gas, 1×1 k-points and 540 eV", "whole_molecule": {"held_by": "1 bond between its N and the face's Hf", "shortest_distances_Å": {"its N to the face's Hf": 2.64}, "its_most_stretched_bond": "Si–N, by 5%", "bader_charge_of_the_bound_molecule_e": 0.03, "binding_energy_eV": {"r²SCAN+rVV10": -1.23, "rev-vdW-DF2": -0.95, "optB88-vdW": -1.27, "HSE06-D3(BJ)": -1.35, "ωB97M-V": -1.39, "spread": "0.44 eV (36%)"}, "vibrations": "calculated", "desorption": {"log10_prefactor_per_second_at_250_C": 19.9, "log10_rate_constant_per_second": {"r²SCAN+rVV10": [6.8, 9.3, 11.0], "rev-vdW-DF2": [10.1, 12.0, "at once"], "optB88-vdW": [6.4, 9.0, 10.7], "HSE06-D3(BJ)": [5.3, 8.1, 10.0], "ωB97M-V": [5.0, 7.8, 9.7], "spread": [5.1, 4.2, null]}}}, "fastest_reaction_by_r²SCAN+rVV10_at_250_C": {"equation": "O–H* + SiMe₂(NMe₂)₂ → O–SiMe₂(NMe₂)* + HNMe₂", "sort": "exchange of its NMe₂ with the face's O–H", "lengths_at_its_top_Å": {"O–H, parting": 1.02, "H–N, forming": 1.61, "Si–O, forming": 2.42}, "barrier_eV": {"r²SCAN+rVV10": 0.66, "rev-vdW-DF2": 0.56, "optB88-vdW": 0.65, "HSE06-D3(BJ)": 0.81, "ωB97M-V": 0.82, "spread": "0.26 eV (39%)"}, "top_eV": {"r²SCAN+rVV10": -0.57, "rev-vdW-DF2": -0.39, "optB88-vdW": -0.61, "HSE06-D3(BJ)": -0.54, "ωB97M-V": -0.57, "spread": "0.22 eV (39%)"}, "reaction_energy_with_the_by_product_in_the_gas_eV": {"r²SCAN+rVV10": -1.39, "rev-vdW-DF2": -1.27, "optB88-vdW": -1.4, "HSE06-D3(BJ)": -1.47, "ωB97M-V": -1.35, "spread": "0.20 eV (14%)"}, "desorption_barrier_of_the_by_product_eV": {"r²SCAN+rVV10": 0.76, "rev-vdW-DF2": 0.74, "optB88-vdW": 0.87, "HSE06-D3(BJ)": 0.85, "ωB97M-V": 0.75, "spread": "0.13 eV (17%)"}, "vibrations": "calculated", "log10_prefactor_per_second_at_250_C": 11.0}, "log10_rate_of_the_fastest_reaction_per_site_per_second": {"r²SCAN+rVV10": [1.9, 0.8, 0.1], "rev-vdW-DF2": [-0.2, -0.9, -1.3], "optB88-vdW": [2.4, 1.2, 0.4], "HSE06-D3(BJ)": [1.3, 0.6, -0.1], "ωB97M-V": [1.3, 0.8, 0.0], "spread": [2.6, 2.1, 1.7]}, "other_reactions": [{"equation": "SiMe₂(NMe₂)₂ → SiMe₂(NMe₂)* + NMe₂*", "doubts": ["Some of these results are doubtful; see the notes after them."], "r²SCAN+rVV10": {"reaction_energy_eV": -0.83}, "notes_on_the_results": {"doubts": ["At 250 °C its product mostly falls back.", "Its reaction energy is that of a lower form of the product, to which no way was calculated."]}}]}}, "inhibitor_layers": {"Ru(0001)": {"form": "a layer of SiC₆H₁₇N₂ from SiMe₂(NMe₂)₂, held by C–Ru and N–Ru bonds (SiMe₂(NMe₂)₂ → SiC₆H₁₇N₂* + ½ H₂)", "molecules_in_the_cell": 3, "molecules_per_nm2": 1.9, "height_Å": 5.5, "bonds_to_the_face": {"C–Ru": {"for_each_molecule": 1.7, "mean_Å": 2.22}, "N–Ru": {"for_each_molecule": 1.3, "mean_Å": 2.29}}, "share_of_the_face_hidden_from_above": 0.93, "widest_opening_from_above_Å": 1.3, "widest_opening_with_one_missing_Å": 5.4, "energy_of_adding_the_first_eV": {"r²SCAN+rVV10": -2.2, "rev-vdW-DF2": -1.79, "optB88-vdW": -1.77, "spread": "0.43 eV (20%)"}, "loss_by_heat": {"equation": "C₆H₁₇N₂Si* → CH₂* + C₅H₁₅N₂Si*", "doubts": ["Only the scission of one of each molecule's Si–C bonds was searched. Its other bonds may part far sooner.", "Some of these results are doubtful; see the notes after them."], "top_eV": {"r²SCAN+rVV10": 0.22, "rev-vdW-DF2": 0.22, "optB88-vdW": 0.38, "spread": "0.16 eV (73%)"}, "reaction_energy_eV": {"r²SCAN+rVV10": -0.59, "rev-vdW-DF2": -0.53, "optB88-vdW": -0.32, "spread": "0.27 eV (46%)"}, "vibrations": "calculated and estimated", "log10_rate_of_crossing_its_top_per_molecule_per_second": {"r²SCAN+rVV10": [10.8, 11.1, 11.4], "rev-vdW-DF2": [10.8, 11.2, 11.4], "optB88-vdW": [8.9, 9.6, 10.1], "spread": [1.9, 1.6, 1.3]}, "notes_on_the_results": {"doubts": ["By r²SCAN+rVV10 at 250 °C its product mostly falls back, so its rate of crossing is an upper limit on its decomposing by this path.", "In C₆H₁₇N₂Si* → CH₂* + C₅H₁₅N₂Si* nothing was followed to the gas. Its products were reached by no joined path, and may still lie far above their lowest places. So the molecule may decompose nearly as fast as it crosses that top.", "Its reaction energy is that of a lower form of the product, to which no way was calculated."]}}, "loss_by_H₂O": {"equation": "C₆H₁₇N₂Si* + H₂O → SiMe₂(NMe₂)₂ + OH*", "doubts": ["Some of these results are doubtful; see the notes after them."], "top_eV": {"r²SCAN+rVV10": 0.38, "rev-vdW-DF2": 0.51, "optB88-vdW": 0.49, "spread": "0.13 eV (34%)"}, "reaction_energy_with_the_by_product_in_the_gas_eV": {"r²SCAN+rVV10": 0.78, "rev-vdW-DF2": 0.56, "optB88-vdW": 0.63, "spread": "0.22 eV (28%)"}, "vibrations": "calculated", "log10_rate_per_molecule_per_second": {"r²SCAN+rVV10": [-1.4, -0.7, -0.3], "rev-vdW-DF2": [-3.0, -2.0, -1.3], "optB88-vdW": [-2.7, -1.8, -1.1], "spread": [1.6, 1.3, 1.0]}, "notes_on_the_results": {"doubts": ["The layer is crowded, in that its weakest molecule gains 1.4 eV less than a lone one in r²SCAN+rVV10. Any one molecule's loss can relieve that, so a fast loss may only thin the layer."]}}}, "HfO₂": {"form": "a layer of SiC₄H₁₂N from SiMe₂(NMe₂)₂, held by Si–O bonds, in place of some of the face's H (SiMe₂(NMe₂)₂ + H* → SiC₄H₁₂N* + C₂H₇N)", "molecules_in_the_cell": 2, "molecules_per_nm2": 1.7, "height_Å": 3.8, "bonds_to_the_face": {"Si–O": {"for_each_molecule": 1.0, "mean_Å": 1.63}}, "hydrogen_bonds": {"the face's O–H to its N": {"for_each_molecule": 1.0, "mean_Å": 1.73}}, "share_of_the_face_hidden_from_above": 0.65, "widest_opening_from_above_Å": 3.9, "widest_opening_with_one_missing_Å": 8.4, "face's_protons_left_in_the_cell": {"O–H": 6}, "energy_of_adding_the_first_eV": {"r²SCAN+rVV10": -1.39, "rev-vdW-DF2": -1.26, "optB88-vdW": -1.4, "HSE06-D3(BJ)": -1.47, "ωB97M-V": -1.35, "spread": "0.21 eV (15%)"}, "loss_by_heat": {"equation": "C₄H₁₂NOSi* + H* → C₄H₁₃NOSi", "top_eV": {"r²SCAN+rVV10": 1.0, "rev-vdW-DF2": 1.06, "optB88-vdW": 1.05, "HSE06-D3(BJ)": 1.04, "ωB97M-V": 0.95, "spread": "0.11 eV (11%)"}, "note": "In r²SCAN+rVV10 its top is crossed far faster than this, and the rate is set by the escape of what leaves.", "reaction_energy_with_the_by_product_adsorbed_eV": {"r²SCAN+rVV10": 0.96, "rev-vdW-DF2": 1.02, "optB88-vdW": 0.99, "HSE06-D3(BJ)": 0.99, "ωB97M-V": 0.86, "spread": "0.16 eV (17%)"}, "reaction_energy_with_the_by_product_in_the_gas_eV": {"r²SCAN+rVV10": 2.64, "rev-vdW-DF2": 2.44, "optB88-vdW": 2.71, "HSE06-D3(BJ)": 2.67, "ωB97M-V": 2.68, "spread": "0.27 eV (10%)"}, "vibrations": "calculated", "log10_rate_per_molecule_per_second": {"r²SCAN+rVV10": [-11.4, -5.6, -1.7], "rev-vdW-DF2": [-9.0, -3.6, 0.0], "optB88-vdW": [-12.2, -6.2, -2.2], "HSE06-D3(BJ)": [-11.7, -5.9, -1.9], "ωB97M-V": [-11.9, -6.0, -2.0], "spread": [3.2, 2.6, 2.2]}}, "loss_by_H₂O": {"equation": "C₄H₁₂NOSi* + H₂O → C₄H₁₃NOSi + OH*", "top_eV": {"r²SCAN+rVV10": -0.08, "rev-vdW-DF2": -0.01, "optB88-vdW": -0.1, "HSE06-D3(BJ)": 0.02, "ωB97M-V": -0.02, "spread": "0.12 eV"}, "note": "In r²SCAN+rVV10 its top is crossed far faster than this, and the rate is set by the escape of what leaves.", "reaction_energy_with_the_by_product_adsorbed_eV": {"r²SCAN+rVV10": -0.1, "rev-vdW-DF2": -0.01, "optB88-vdW": -0.12, "HSE06-D3(BJ)": -0.01, "ωB97M-V": -0.11, "spread": "0.11 eV (110%)"}, "reaction_energy_with_the_by_product_in_the_gas_eV": {"r²SCAN+rVV10": 0.99, "rev-vdW-DF2": 0.94, "optB88-vdW": 1.13, "HSE06-D3(BJ)": 1.14, "ωB97M-V": 1.01, "spread": "0.20 eV (20%)"}, "vibrations": "calculated", "log10_rate_per_molecule_per_second": {"r²SCAN+rVV10": [-3.0, -0.9, 0.6], "rev-vdW-DF2": [-2.5, -0.4, 0.9], "optB88-vdW": [-4.8, -2.3, -0.6], "HSE06-D3(BJ)": [-4.9, -2.4, -0.7], "ωB97M-V": [-3.3, -1.1, 0.4], "spread": [2.4, 2.0, 1.6]}}}}, "precursor_on_a_full_layer": {"Ru(0001)": {"note": "These take the layer as given, though r²SCAN+rVV10 doesn't show it to stay at 150 or 250 or 350 °C.", "whole_molecule": {"held_by": "no bond or hydrogen bond, going by distances", "shortest_distances_Å": {"its H to an inhibitor's H": 2.15}, "height_of_its_Hf_above_the_undisturbed_layer's_highest_heavy_atom_Å": 2.5, "bader_charge_of_the_bound_molecule_e": -0.01, "binding_energy_eV": {"r²SCAN+rVV10": -0.94, "rev-vdW-DF2": -0.76, "optB88-vdW": -1.2, "spread": "0.44 eV (47%)"}, "vibrations": "estimated", "desorption": {"log10_prefactor_per_second_at_250_C": 20.8, "log10_rate_constant_per_second": {"r²SCAN+rVV10": [11.0, 12.9, "at once"], "rev-vdW-DF2": ["at once", "at once", "at once"], "optB88-vdW": [7.9, 10.4, 12.0]}}}, "fastest_reaction_by_r²SCAN+rVV10_at_250_C": {"equation": "Hf(OtBu)₄ → C₁₆H₃₅HfO₄* + H*, by C–H scission", "doubts": ["Some of these results are doubtful; see the notes after them."], "sort": "scission of one of its C–H bonds", "lengths_at_its_top_Å": {"C–H, parting": 1.6}, "barrier_eV": {"r²SCAN+rVV10": 2.07, "rev-vdW-DF2": 2.21, "optB88-vdW": 2.18, "spread": "0.14 eV (7%)"}, "top_eV": {"r²SCAN+rVV10": 1.14, "rev-vdW-DF2": 1.45, "optB88-vdW": 0.98, "spread": "0.47 eV (41%)"}, "reaction_energy_eV": {"r²SCAN+rVV10": -0.19, "rev-vdW-DF2": 0.26, "optB88-vdW": -0.17, "spread": "0.45 eV (237%)"}, "vibrations": "estimated", "log10_prefactor_per_second_at_250_C": 11.1, "notes_on_the_results": {"doubts": ["By r²SCAN+rVV10 at 250 °C its H could return within a second, so its rate holds only if that H is carried off.", "The search moved inhibitors by up to 3.6 Å across the face, and the energies include that. No barrier to those moves was calculated, so the layer may block more than this shows."]}}, "log10_rate_of_the_fastest_reaction_per_site_per_second": {"r²SCAN+rVV10": [-18.5, -16.1, -14.4], "rev-vdW-DF2": [-22.2, -19.1, -17.0], "optB88-vdW": [-16.6, -14.6, -13.2], "spread": [5.6, 4.5, 3.8]}}, "HfO₂": {"cell": "1.19 nm², with 139 atoms in the slab and its layer, 1×1 k-points and a cutoff of 540 eV", "doubts": ["Some of these results are doubtful; see the notes after them."], "not_searched": ["The clean face's reaction Hf(OtBu)₄ → Hf(OtBu)₃* + OtBu* wasn't searched here."], "whole_molecule": {"held_by": "no bond or hydrogen bond, going by distances", "shortest_distances_Å": {"its Hf to an inhibitor's H": 2.95}, "height_of_its_Hf_above_the_undisturbed_layer's_highest_heavy_atom_Å": 0.9, "bader_charge_of_the_bound_molecule_e": 0.0, "binding_energy_eV": {"r²SCAN+rVV10": -1.17, "rev-vdW-DF2": -0.92, "optB88-vdW": -1.56, "HSE06-D3(BJ)": -1.28, "ωB97M-V": -1.37, "spread": "0.64 eV (55%)"}, "vibrations": "estimated", "desorption": {"log10_prefactor_per_second_at_250_C": 20.8, "log10_rate_constant_per_second": {"r²SCAN+rVV10": [8.3, 10.7, 12.3], "rev-vdW-DF2": [11.1, 13.0, "at once"], "optB88-vdW": [3.6, 6.9, 9.1], "HSE06-D3(BJ)": [6.9, 9.6, 11.4], "ωB97M-V": [5.8, 8.7, 10.6], "spread": [7.5, 6.1, null]}}}, "fastest_reaction_by_r²SCAN+rVV10_at_250_C": {"equation": "O–H* + Hf(OtBu)₄ → O–Hf(OtBu)₃* + tBuOH", "doubts": ["Some of these results are doubtful; see the notes after them."], "sort": "exchange of its OtBu with the face's O–H", "lengths_at_its_top_Å": {"O–H, parting": 0.96, "H–O, forming": 1.96, "Hf–O, forming": 3.09}, "barrier_eV": {"r²SCAN+rVV10": 1.76, "rev-vdW-DF2": 1.64, "optB88-vdW": 1.63, "HSE06-D3(BJ)": 1.74, "ωB97M-V": 1.78, "spread": "0.15 eV (9%)"}, "top_eV": {"r²SCAN+rVV10": 0.59, "rev-vdW-DF2": 0.72, "optB88-vdW": 0.06, "HSE06-D3(BJ)": 0.46, "ωB97M-V": 0.41, "spread": "0.66 eV (112%)"}, "reaction_energy_with_the_by_product_in_the_gas_eV": {"r²SCAN+rVV10": 0.54, "rev-vdW-DF2": 0.76, "optB88-vdW": 0.27, "HSE06-D3(BJ)": 0.49, "ωB97M-V": 0.41, "spread": "0.49 eV (91%)"}, "vibrations": "calculated and estimated", "log10_prefactor_per_second_at_250_C": 12.7, "notes_on_the_results": {"doubts": ["Its saddle wasn't followed down to the reactants and the products.", "The search drew one of the face's own O atoms 2.2 Å up, and the energies include that. No barrier to that was calculated.", "The search drew one of the face's own O atoms 2.2 Å up in the products, and the energies include that. No barrier to that was calculated.", "Other bonds changed too, or an inhibitor was pushed up, and the energies include that."]}}, "log10_rate_of_the_fastest_reaction_per_site_per_second": {"r²SCAN+rVV10": [-12.3, -10.8, -9.7], "rev-vdW-DF2": [-13.8, -12.0, -11.0], "optB88-vdW": [-6.7, -5.7, -5.5], "HSE06-D3(BJ)": [-10.8, -9.5, -8.7], "ωB97M-V": [-10.2, -9.1, -8.3], "spread": [7.1, 6.3, 5.5]}, "notes_on_the_results": {"doubts": ["The bound precursor comes within 2.4 Å of its periodic image, so its energy includes that contact."]}}}, "precursor_on_a_layer_with_one_molecule_missing": {"Ru(0001)": {"note": "These take the layer as given, though r²SCAN+rVV10 doesn't show it to stay at 150 or 250 or 350 °C.", "whole_molecule": {"held_by": "no bond or hydrogen bond, going by distances", "shortest_distances_Å": {"its H to the face's Ru": 2.71}, "height_of_its_Hf_above_the_undisturbed_layer's_highest_heavy_atom_Å": 2.0, "bader_charge_of_the_bound_molecule_e": -0.11, "binding_energy_eV": {"r²SCAN+rVV10": -1.44, "rev-vdW-DF2": -1.2, "optB88-vdW": -1.7, "spread": "0.50 eV (35%)"}, "vibrations": "estimated", "desorption": {"log10_prefactor_per_second_at_250_C": 20.8, "log10_rate_constant_per_second": {"r²SCAN+rVV10": [5.1, 8.1, 10.1], "rev-vdW-DF2": [7.9, 10.4, 12.1], "optB88-vdW": [1.9, 5.5, 8.0], "spread": [6.0, 4.9, 4.1]}}}, "fastest_reaction_by_r²SCAN+rVV10_at_250_C": {"equation": "Hf(OtBu)₄ → C₁₆H₃₅HfO₄* + H*, by C–H scission", "doubts": ["Some of these results are doubtful; see the notes after them."], "sort": "scission of one of its C–H bonds", "lengths_at_its_top_Å": {"C–H, parting": 1.56}, "barrier_eV": {"r²SCAN+rVV10": 0.8, "rev-vdW-DF2": 0.84, "optB88-vdW": 0.95, "spread": "0.15 eV (19%)"}, "top_eV": {"r²SCAN+rVV10": -0.63, "rev-vdW-DF2": -0.35, "optB88-vdW": -0.75, "spread": "0.40 eV (63%)"}, "reaction_energy_eV": {"r²SCAN+rVV10": -1.44, "rev-vdW-DF2": -1.05, "optB88-vdW": -1.37, "spread": "0.39 eV (27%)"}, "vibrations": "estimated", "log10_prefactor_per_second_at_250_C": 12.2, "notes_on_the_results": {"doubts": ["By r²SCAN+rVV10 at 250 °C its H could return within a second, so its rate holds only if that H is carried off."]}}, "log10_rate_of_the_fastest_reaction_per_site_per_second": {"r²SCAN+rVV10": [3.8, 2.4, 1.2], "rev-vdW-DF2": [0.8, -0.3, -1.0], "optB88-vdW": [3.3, 3.4, 2.2], "spread": [3.0, 3.7, 3.2]}, "other_reactions": [{"equation": "Hf(OtBu)₄ → Hf(OtBu)₃* + OtBu*", "doubts": ["Some of these results are doubtful; see the notes after them."], "r²SCAN+rVV10": {"reaction_energy_eV": 0.65}, "notes_on_the_results": {"doubts": ["At 250 °C its product mostly falls back.", "Its product has a HfC₁₂H₂₇O₃ with no bond to the face or the layer. Whether that would stay wasn't calculated."]}}]}, "HfO₂": {"cell": "1.19 nm², with 122 atoms in the slab and its layer, 1×1 k-points and a cutoff of 540 eV", "doubts": ["Some of these results are doubtful; see the notes after them."], "not_searched": ["The clean face's reaction Hf(OtBu)₄ → Hf(OtBu)₃* + OtBu* wasn't searched here."], "whole_molecule": {"held_by": "no bond or hydrogen bond, going by distances", "shortest_distances_Å": {"its H to the face's Hf": 3.03}, "height_of_its_Hf_above_the_undisturbed_layer's_highest_heavy_atom_Å": -0.4, "bader_charge_of_the_bound_molecule_e": -0.01, "binding_energy_eV": {"r²SCAN+rVV10": -1.43, "rev-vdW-DF2": -1.16, "optB88-vdW": -1.84, "HSE06-D3(BJ)": -1.66, "ωB97M-V": -1.63, "spread": "0.68 eV (48%)"}, "vibrations": "estimated", "desorption": {"log10_prefactor_per_second_at_250_C": 20.8, "log10_rate_constant_per_second": {"r²SCAN+rVV10": [5.1, 8.2, 10.2], "rev-vdW-DF2": [8.3, 10.7, 12.3], "optB88-vdW": [0.3, 4.2, 6.9], "HSE06-D3(BJ)": [2.4, 5.9, 8.3], "ωB97M-V": [2.8, 6.2, 8.6], "spread": [8.0, 6.5, 5.4]}}}, "fastest_reaction_by_r²SCAN+rVV10_at_250_C": {"equation": "O–H* + Hf(OtBu)₄ → O–Hf(OtBu)₃* + tBuOH", "doubts": ["Some of these results are doubtful; see the notes after them."], "sort": "exchange of its OtBu with the face's O–H", "lengths_at_its_top_Å": {"O–H, parting": 1.2, "H–O, forming": 1.23, "Hf–O, forming": 2.5}, "barrier_eV": {"r²SCAN+rVV10": 0.39, "rev-vdW-DF2": 0.58, "optB88-vdW": 0.56, "HSE06-D3(BJ)": 0.52, "ωB97M-V": 0.46, "spread": "0.19 eV (49%)"}, "top_eV": {"r²SCAN+rVV10": -1.04, "rev-vdW-DF2": -0.58, "optB88-vdW": -1.28, "HSE06-D3(BJ)": -1.14, "ωB97M-V": -1.16, "spread": "0.70 eV (67%)"}, "reaction_energy_with_the_by_product_in_the_gas_eV": {"r²SCAN+rVV10": -1.03, "rev-vdW-DF2": -0.7, "optB88-vdW": -1.16, "HSE06-D3(BJ)": -1.2, "ωB97M-V": -1.19, "spread": "0.50 eV (49%)"}, "desorption_barrier_of_the_by_product_eV": {"r²SCAN+rVV10": 0.39, "rev-vdW-DF2": 0.19, "optB88-vdW": 0.47, "HSE06-D3(BJ)": 0.3, "ωB97M-V": 0.48, "spread": "0.29 eV (74%)"}, "vibrations": "calculated and estimated", "log10_prefactor_per_second_at_250_C": 9.5, "notes_on_the_results": {"doubts": ["Other bonds changed too, or an inhibitor was pushed up, and the energies include that."]}}, "log10_rate_of_the_fastest_reaction_per_site_per_second": {"r²SCAN+rVV10": [4.0, 2.9, 1.2], "rev-vdW-DF2": [-0.1, -1.5, -2.5], "optB88-vdW": [3.9, 4.0, 3.1], "HSE06-D3(BJ)": [4.0, 3.6, 2.0], "ωB97M-V": [4.1, 3.8, 2.2], "spread": [4.2, 5.5, 5.6]}, "notes_on_the_results": {"doubts": ["The bound precursor comes within 2.6 Å of its periodic image, so its energy includes that contact."]}}}, "comparison": {"about": "These are calculated steps on ideal slabs, and no forecast of whether or where a film grows, even where the methods agree. A rule that we built on such steps called 22 of 50 published cases of selective deposition rightly (44%), where always saying “no selectivity” gets 25. What follows comes from the same states as the rates above. The precursor's uptake is how often an empty site gains it for at least a second. Where the bound molecule stays that long, every collision is assumed to count, less any that a calculated saddle before that state turns back. Otherwise it's the collisions times the chance of its likeliest reaction that leaves its central atom there. It has a range where a product can fall back or carry that atom off, or where the whole molecule, if it ignored its neighbours, would fill most sites but leaves within a second, as the further step that uses that state up takes a second or no time. Where r²SCAN+rVV10 has a by-product leave within that second, its calculated exit is the further step, and gives no range. By our own criterion the inhibitor stays where a lone molecule takes the layer's form within 100 s at 100 Pa, and then can't return to the gas within a second. A form that loses an H to a metal, or an acidic one to a bare metallic nitride's N or a metal's adsorbed O (whose hop to the metal is assumed), stays instead unless it's over 0.2 eV uphill in free energy, with that H adsorbed or gone as H₂ at 0.1 Pa, and always where we lack the H's energy. The layer is then taken to be complete, unless heat removes one of its molecules, or takes one over the top of a scission on a metal (other than a β hydrogen's), within a second, which may only thin it, and the precursor then has no rate. Nor has it where a form that wouldn't last crosses such a top, or loses one of two fragments other than H, sooner than it returns to the gas. Otherwise, where no form stays the surface is taken to be clean, though a few molecules may still break there, and where only another form does, whose layer wasn't calculated, the precursor has no rate. A layer is full by our own cut-off on what a further molecule gains, and a missing molecule's site is as it was before the inhibitor came. Further bonds, cross-links and reactions of a molecule's leftover ligands are left out, and only a few sorts of loss were searched. A form that has given off a by-product is assumed not to return, though on a hydroxylated oxide it might, by taking a neighbouring OH's proton.", "the_inhibitor's_fate": {"Ru(0001)": {"note": "These leave out a possible way of decomposing, which wasn't searched.", "r²SCAN+rVV10": ["thins or decomposes", "thins or decomposes", "thins or decomposes"], "rev-vdW-DF2": ["thins or decomposes", "thins or decomposes", "thins or decomposes"], "optB88-vdW": ["thins or decomposes", "thins or decomposes", "thins or decomposes"]}, "HfO₂": {"r²SCAN+rVV10": ["stays", "stays", "stays"], "rev-vdW-DF2": ["stays", "stays", "stays"], "optB88-vdW": ["stays", "stays", "stays"], "HSE06-D3(BJ)": ["stays", "stays", "stays"], "ωB97M-V": ["stays", "stays", "stays"]}}, "log10_of_the_precursor's_uptake_on_Ru(0001)_over_that_on_HfO₂": {"without the inhibitor": {"r²SCAN+rVV10": [0.0, 0.0, 0.0], "rev-vdW-DF2": [0.0, 0.0, 0.3], "optB88-vdW": [0.0, 0.0, 0.0], "spread": [0.0, 0.0, 0.3]}}, "at_250_C": {"the inhibitor": "By r²SCAN+rVV10, on Ru(0001) the inhibitor thins or decomposes, and on HfO₂ it stays. On Ru(0001) heat breaks up a better-held molecule of the layer in very roughly 10^-11 s (C₆H₁₇N₂Si* → CH₂* + C₅H₁₅N₂Si*, -0.6 eV), though its fragments may rejoin. What that leaves can differ from the calculated gap. On Ru(0001) H₂O removes a better-held molecule of the layer in about 10^1 s (C₆H₁₇N₂Si* + H₂O → SiMe₂(NMe₂)₂ + OH*, +0.8 eV), which may only thin it, as it's crowded. What that leaves can differ from the calculated gap. On HfO₂ H₂O removes a better-held molecule of the layer in about 10^1 s (C₄H₁₂NOSi* + H₂O → C₄H₁₃NOSi + OH*, +1.0 eV). What that leaves can differ from the calculated gap. On HfO₂ one more molecule would still lower the free energy, by about 0.7 eV, so a real layer may be denser, and may block better. On HfO₂ each of its molecules keeps a reactive group on its Si, whose further reactions are left out. The film's own surface is like HfO₂, so in this model further doses of the inhibitor would fare on the film as they do there.", "without the inhibitor": "By r²SCAN+rVV10, on Ru(0001) the precursor binds by 2.9 eV and stays, and is assumed to be taken up at every collision, which is an upper limit, as any barrier on its way in is left out. On HfO₂ the precursor is taken up by reacting (O–H* + Hf(OtBu)₄ → O–Hf(OtBu)₃* + tBuOH), at about 10^4 s⁻¹. Its calculated uptake is within tenfold on the two by all 3 methods. It's over 1 s⁻¹ on both by all 3 methods."}}, "run_times": {"about": "Measured hours of all the calculations that this pair draws on, most of which other records share. A card is a GPU.", "programs": ["dft", "dft", "PET-MAD-S 1.6.0", "dft-python", "simple-dftd3 1.7"], "r²SCAN+rVV10": {"core_hours": 4625.63}, "rev-vdW-DF2": {"core_hours": 319.39}, "optB88-vdW": {"core_hours": 298.29}, "HSE06-D3(BJ)": {"core_hours": 95.37, "card_hours": 0.38}, "ωB97M-V": {"core_hours": 283.94, "card_hours": 0.94}, "searches, and other runs": {"core_hours": 1210.97, "card_hours": 0.4}}}